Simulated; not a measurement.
{"step": "cyclo[C(CH3)CH2CH2CHCH]* → MeCpH* + H*", "abbreviations": {"MeCpH": "1-methylcyclopentadiene, C6H8"}, "face": "ZrSi₂(021)", "about": "Part of a network of reactions for the thermal atomic layer deposition of ZrSi2 on itself. The slab was cut from the crystal at rev-vdW-DF2's lattice (a = 3.698, b = 14.789, c = 3.674 Å), and is 8.9 Å thick, with its lowest 56% of atoms held and Si outermost. In rev-vdW-DF2 it had the lowest surface energy, by only 2.8%, of 36 endings of 9 low-index faces that aren't polar, each in its smallest cell, at chemical potentials midway between those of the film's equilibria with its two neighbouring solids. In rev-vdW-DF2's tests of this slab with Cl, CO and an adatom, a finer k-mesh than the energies' moved an energy of adsorption by up to 0.02 eV (1.3%), a wider cell (where the site was the same) by 0.03 eV (2.3%), and more held layers by 0.10 eV (7.1%), where the percentages are of those energies' mean size. By rev-vdW-DF2's static energies this ending would take up more Si even at the film's Si-poor limit, so a lone fragment here binds to a face that would probably be partly covered.", "method": "Plane-wave PAW DFT in our DFT code. rev-vdW-DF2 made the structures and vibrations, from starts that learned potentials proposed, and r²SCAN+rVV10, optB88-vdW and RPBE are single points on those structures. optB88-vdW is close kin to rev-vdW-DF2, so their agreement shows little, and RPBE has no dispersion, so it binds large fragments too weakly. A star marks what is adsorbed. Each fragment is alone in its cell on a clean face, where a film that grows is crowded and rough. Energies are electronic, with no zero-point energy unless they say so. The slab is Zr18Si36, with its lowest 30 atoms held, in a cell of 0.92 nm² by 27.5 Å, with a dipole correction. Its k-mesh is 2×2 shifted for structures and 3×3 for energies, which are extrapolated from a Gaussian smearing of 0.2 eV. Each energy had a search for lower electronic states. rev-vdW-DF2's also tested for a magnet, and the other methods have spin only where it found one. Wavenumbers are with the slab held still, so by the reduced mass the stretch of a bond to one of its atoms is too low, by up to about half where that atom is much the lighter. Reactants and products are each at their lowest found, and apart, from runs that aren't among those timed here. Atoms count as bonded within 1.22 times the sum of their covalent radii plus 0.1 Å, and hollows of different stacking aren't told apart.", "search": "The learned potential PET-MAD began 18 scans and 40 guesses with the bonds half made, and refined the lowest, which it also tried at 24 other places. Another learned potential climbed from 32 copies of the lowest tops. DFT tried 2 of the lowest paths, and a lower one may exist. Moves between sites and conformers are taken to be faster than the step. One calculator jumped between all these structures, which is the likely cause of any warning on its trajectory's energy.", "known_errors": ["Against 15 barriers of small molecules on Ru, Rh, Ir and NiAl, derived from measurements (three are those of functionals that match molecular beams, one of them RPBE), the mean absolute error was 0.41 eV (46% of the mean size) in rev-vdW-DF2, 0.50 (55%) in r²SCAN+rVV10, 0.35 (39%) in optB88-vdW and 0.16 (18%) in RPBE. On average rev-vdW-DF2 put the 7 from the gas 0.56 eV (77%) too low, the 5 splittings on the surface 0.29 eV (31%) too low and the 3 recombinations 0.28 eV (22%) too high. In rev-vdW-DF2, 29 differences between them of over 0.2 eV (0.87 on average) were 58% off, and 86% had the right sign. So rev-vdW-DF2 missed our pass mark (0.2 eV and 25%, with differences under 50% off and 85% right in sign). RPBE met it. Trends between faces are barely tested. No measured case had a halogen, a precursor or a large ligand, or was on Mo or a silicide.", "A random 162 steps were searched again on PET-MAD alone, about three times as hard and from another seed. In rev-vdW-DF2 its top was over 0.1 eV lower (about 14% of a typical barrier) in 24, and that much higher in 11. Only 10 of the lower ones were converged saddles that lead to the products, and those were at most 0.5 eV lower.", "As a test of the program alone, VASP made r²SCAN+rVV10 single points on the same structures for 1099 steps of smaller fragments without spin. Its barriers differed from our DFT code's by a mean 0.004 eV (0.6% of their mean size), and by at most 0.03."], "outcome": "The top is a saddle that was converged on DFT's forces, with a negative curvature along its mode. DFT relaxations from its two sides gave the structures before and after it. Those could stop at 0.05 eV/Å, so either may be a shelf and no true minimum.", "top_above_the_reactants_eV": {"rev-vdW-DF2": 1.16, "r²SCAN+rVV10": 1.23, "optB88-vdW": 1.21, "RPBE": 1.37, "range": "0.21 eV, 17% of their mean size (0.07 eV without RPBE)"}, "reaction_energy_eV": {"rev-vdW-DF2": -0.13, "r²SCAN+rVV10": -0.23, "optB88-vdW": -0.05, "RPBE": 0.24, "range": "0.47 eV, 289% of their mean size (0.18 eV without RPBE)", "signs": "differ, but only by RPBE's"}, "rates": {"about": "By transition-state theory, at kT/h over the highest in free energy of the top and the two sides, with no tunnelling, diffusion or count of equivalent paths. Where two fragments meet, a constant is per site, and is to be multiplied by both coverages. The adsorbate's atoms vibrate harmonically on a rigid slab, with imaginary modes and those under 50 cm⁻¹ raised to that, which understates the entropy of what is loosely bound.", "°C": [200, 300, 400], "forward": {"rev-vdW-DF2_zero_point_change_to_the_top_eV": -0.22, "rev-vdW-DF2_prefactor_over_the_top_at_300_°C_per_s": "3.8e+12", "log10_rate_constant_per_s": {"rev-vdW-DF2": [2.5, 4.3, 5.6], "r²SCAN+rVV10": [1.8, 3.7, 5.1], "optB88-vdW": [1.9, 3.9, 5.2], "RPBE": [0.2, 2.4, 4.0], "range": [2.3, 1.9, 1.6], "range_without_RPBE": [0.7, 0.6, 0.5]}}, "backward": {"rev-vdW-DF2_zero_point_change_to_the_top_eV": -0.08, "rev-vdW-DF2_prefactor_over_the_top_at_300_°C_per_s": "3.7e+13", "log10_rate_constant_per_s": {"rev-vdW-DF2": [0.5, 2.9, 4.5], "r²SCAN+rVV10": [-1.2, 1.4, 3.3], "optB88-vdW": [0.9, 3.1, 4.8], "RPBE": [2.2, 4.3, 5.7], "range": [3.4, 2.9, 2.4], "range_without_RPBE": [2.1, 1.7, 1.5]}}}, "in_rev-vdW-DF2": {"apart": {"cyclo[C(CH3)CH2CH2CHCH]*": "C to 1 Si", "MeCpH*": "C to 1 Si (×2)", "H*": "H to 1 Si and 1 Zr"}, "along_the_path": {"before": {"eV_against_the_top_on_the_structures_mesh": -1.08, "parting_C10–H12_Å": 1.11, "bonded": "C to 1 Si; C to 1 Zr"}, "top": {"eV_against_the_top_on_the_structures_mesh": 0.0, "parting_C10–H12_Å": 1.7, "bonded": "C to 1 Si; C to 1 Zr; H to 1 Si"}, "after": {"eV_against_the_top_on_the_structures_mesh": -0.36, "parting_C10–H12_Å": 2.89, "bonded": "C to 1 Si; C to 1 Si and 1 Zr; H to 1 Si and 1 Zr"}}, "at_the_top": {"bonds_to_the_slab_Å": {"C5–Si(s)": [1.98], "C6–Zr(s)": [2.86], "H12–Si(s)": [1.64]}, "own_bonds_Å": {"C1–C5": 1.53, "C5–C6": 1.5, "C6–C8": 1.4, "C8–C10": 1.4, "C5–C13": 1.56, "C10–C13": 1.51}, "bader_charge_e": -1.04, "bader_charges_e": {"C1": 0.01, "C5": -0.51, "C6": -0.19, "C8": -0.02, "C10": -0.06, "C13": 0.03}, "work_function_eV": {"clean": 4.95, "with_it": 4.06}, "d_band_centre_of_the_bonded_atoms_when_clean_eV": 1.31, "largest_move_of_a_slab_atom_Å": 0.19, "wavenumbers_cm-1": "774i 64 74 97 152 198 214 275 286 338 440 526 627 658 712 763 795 808 874 886 913 962 1025 1030 1056 1094 1123 1149 1230 1251 1288 1347 1396 1397 1426 1431 1445 2829 2883 2896 2959 2984 3002 3083 3109", "structure_Å": "C1 0.00 0.00 2.15; H2 -0.95 -0.43 1.81; H3 -0.07 0.16 3.24; H4 0.80 -0.74 1.96; C5 0.30 1.33 1.46; C6 -0.79 2.35 1.59; H7 -1.85 2.07 1.57; C8 -0.29 3.55 2.10; H9 -0.89 4.43 2.31; C10 1.10 3.48 2.26; H11 1.67 4.18 2.87; H12 1.68 4.30 0.88; C13 1.54 2.05 2.06; H14 2.47 1.94 1.46; H15 1.78 1.60 3.05; Si(s) 0.46 1.12 -0.50; Zr(s) -1.86 2.73 -1.04; Si(s) 2.48 4.26 -0.55"}}, "run_times": ["a search for a fragment's poses with the learned potential PET-MAD (69 atoms): 452 s on 16 vCPUs (AMD EPYC).", "a search for a step's saddles with the learned potential PET-MAD (69 atoms): 356 s on 16 vCPUs (AMD EPYC).", "rev-vdW-DF2 search for a saddle and its ends in our DFT code, with the learned potential PET-MAD choosing the steps (69 atoms): 275 s on 16 vCPUs (AMD EPYC).", "rev-vdW-DF2 relaxation of a slab in our DFT code (54 atoms): 18 s on 16 vCPUs (AMD EPYC).", "rev-vdW-DF2 single point on a slab in our DFT code, with a search for lower electronic states, 3 runs (54 to 69 atoms): 10 to 393 s each on 16 vCPUs (AMD EPYC, Intel Xeon).", "r²SCAN+rVV10 single point on a slab in our DFT code, with a search for lower electronic states, 2 runs (54 to 69 atoms): 88 to 227 s each on 16 vCPUs (AMD EPYC, Intel Xeon).", "optB88-vdW single point on a slab in our DFT code, with a search for lower electronic states, 2 runs (54 to 69 atoms): 31 to 75 s each on 16 vCPUs (AMD EPYC, Intel Xeon).", "RPBE single point on a slab in our DFT code, with a search for lower electronic states, 2 runs (54 to 69 atoms): 29 to 42 s each on 16 vCPUs (Intel Xeon).", "searches for saddles and their ends with a learned potential, and not DFT (69 atoms): 23 s on one shared H100.", "rev-vdW-DF2 force constants of an adsorbate by finite differences in our DFT code, 3 runs (69 atoms): 219 to 531 s each on 16 vCPUs (AMD EPYC, Intel Xeon)."]}